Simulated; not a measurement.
{"formula": "Sr2Mg(BO3)2", "space_group": "R-3m", "property": "electronic permittivity and Born charges", "method": {"name": "HSE06 perturbation theory, with the ions held, on the structure from r²SCAN", "program": "dft", "known_error": "In our tests of HSE06 on 19 crystals without moments, the electronic permittivity was typically 2% from the measured one, and at worst 35% too low."}, "notes": ["The indices and the reflectance, at normal incidence, hold well below the gap and above the vibrations, and the polarisability is by Clausius and Mossotti's relation. A single permittivity is a mean over directions, and the single index and the reflectance follow from the mean electronic permittivity. The principal indices are listed lowest first, and the birefringence is their spread.", "Tensors have x along a and y in the plane of a and b, and a Born tensor is that of the atom at its site's listed position, with a row for each direction of the field.", "The remaining notes are on the crystal's structure and ground state.", "The gap in r²SCAN is typically 20 to 30% too narrow, by our tests."], "caution": "Some of these results are doubtful; see the notes after them.", "structure": {"cell": {"a": 5.189, "c": 15.957}, "sites": [["Sr", "6c", 0, 0, 0.2207], ["Mg", "3a", 0, 0, 0], ["B", "6c", 0, 0, 0.4145], ["O", "18h", 0.1534, 0.8466, 0.5858]], "relaxed_in": "r²SCAN", "starting_structure": "a calculated one from the Open Quantum Materials Database"}, "values": {"electronic_permittivity": 2.97, "refractive_index": 1.72, "principal_refractive_indices": [1.661, 1.755, 1.755], "birefringence": 0.094, "reflectance_below_the_gap": 0.071, "electronic_polarisability_Å3_per_formula_unit": 11.7, "electronic_permittivity_tensor": [[3.08, 0, 0], [0, 3.08, 0], [0, 0, 2.76]], "born_charges_e": [{"site": "Sr", "mean": 2.55, "tensor": [[2.69, 0, 0], [0, 2.69, 0], [0, 0, 2.28]]}, {"site": "Mg", "mean": 2.23, "tensor": [[2.24, 0, 0], [0, 2.24, 0], [0, 0, 2.21]]}, {"site": "B", "mean": 1.93, "tensor": [[2.56, 0, 0], [0, 2.56, 0], [0, 0, 0.67]]}, {"site": "O", "mean": -1.87, "tensor": [[-2.32, 0.34, 0.01], [0.34, -1.93, 0], [-0.05, 0.03, -1.35]]}]}, "ground_state": {"method": "r²SCAN", "program": "dft", "energy_above_hull_meV_per_atom": 14, "magnetic_order": "none"}, "notes_on_the_results": {"notes": ["The structure's stability wasn't tested in HSE06. In r²SCAN a vibration at Γ is imaginary, at 55i cm⁻¹.", "The remaining notes are on the crystal's structure and ground state.", "The crystal lies 14 meV per atom above another structure of this formula, a measured one (COD 2215221) in space group C2/m."]}, "run_times": {"this_property": ["HSE06 single point (11 atoms, 25 k-points): 7 s on 16 vCPUs (Intel Xeon).", "HSE06 DFPT permittivity and Born charges with their ground state (11 atoms, 25 k-points, further k-points of its own for the field's response): 38 s on 16 vCPUs (Intel Xeon).", "Together these used 12 vCPU-minutes."]}}